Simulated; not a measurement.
{"property": "adsorption energy", "adsorbate": "SiCl4", "adsorbate_name": "silicon tetrachloride", "adsorbate_formula": "Cl4Si", "surface": "bare WC(0001), ending in W", "series": ["Adsorption of the chlorosilanes on bare WC(0001), ending in W, changing the number of Cl", "Adsorption of the compounds MCl4 on bare WC(0001), ending in W, changing the central atom M", "Adsorption of SiCl4 on the bare close-packed faces of TiN, TaN and WC, changing the compound"], "definition": "The energy of the slab with one adsorbate, less those of the relaxed clean slab and the free adsorbate, so that a negative one means binding. It has no zero-point, thermal or spin–orbit term.", "method": "Plane-wave PAW DFT, with a dipole correction and Gaussian smearing of 0.2 eV, extrapolated to none. r²SCAN+rVV10 relaxed the slabs at a cutoff of 570 eV with a shifted 2×2 mesh, and their energies are single points with a Γ-centred 3×3 mesh. rev-vdW-DF2 and vdW-DF2 each relaxed the lowest structure and its references again, with no search of its own (so a looser form may be lower in it) and with the slab scaled to its own lattice, at 510 eV (570 for vdW-DF2). The free adsorbate is in a box, at Γ with 0.01 eV of smearing. The DFT code's cutoffs are the middle of a smooth edge, and its single points have its search for lower electronic states. The slab's runs have no spin.", "slab": "The slab was cut from the bulk crystal, with 7 atomic layers, and W outermost on both sides. The lowest 3 are held at the bulk's places. Its cell has 48 W and 36 C, and one adsorbate on one side, which is 1.14 per nm².", "search": "The learned potential PET-MAD with D3 and another learned potential proposed poses from 208 starts and 48 further moves. DFT took a few steps in 13 trials, and went on to relax 7. The search was for the whole molecule, and didn't look for its reactions, whose products may lie much lower. Starts were put in contact, so a barrier may lie between the gas and a structure here.", "known_errors": "Against 5 measured energies of small molecules on RuO₂, IrO₂ and TiN, r²SCAN+rVV10 failed our check. It missed them by 0.47 eV on average (41% of their mean), mostly binding too strongly. The other methods' errors in the energies were 31% in rev-vdW-DF2, 17% in vdW-DF2 and 36% in RPBE. None of those adsorbates had Cl or Si. Against the RPA on its own structures, on Cu, Ru, Mo and TiN, r²SCAN+rVV10 bound molecules more strongly by 0.42 eV on average (44%, in 38 cases), and atoms and radicals by 0.45 eV (12%, in 17). rev-vdW-DF2 did so by 21% and 13%. In 70 random cases, two searches that were at least as thorough as this one differed by over 0.05 eV in five (by up to 1.2 eV, or about 50%), and in a sixth only one of them found a minimum with the molecule whole. So a lower structure is missed in a few per cent or more. In 25 cases, 1.3 to 2 times the area moved the energy by 0.02 eV on average (1%), and 0.19 at most. On ten metallic faces two more held layers moved CO's and O's energies by 0.06 eV on average (2%), and by 0.13 at most.", "adsorption_energy_eV": {"r²SCAN+rVV10": -0.82, "rev-vdW-DF2": -0.8, "vdW-DF2": -0.41}, "agreement": "The 3 functionals agree on the sign. They span 0.41 eV, or 50% of r²SCAN+rVV10's value.", "lower_product_from_another_start": {"about": "So in r²SCAN+rVV10 the whole adsorbate is at best metastable. The barrier to this wasn't calculated and may be high, and other products may lie lower.", "binding": "It is split into Cl2Si (bonded to the surface's W) and 2 × Cl (bonded to the surface's W). Within the adsorbate 2 Si–Cl bonds opened.", "energy_from_the_same_zero_eV": {"r²SCAN+rVV10": -4.5, "rev-vdW-DF2": -4.29, "vdW-DF2": -3.06}}, "log10_of_the_desorption_rate_per_s": {"about": "Only an estimate, which takes the binding energy for the barrier. Its prefactor of 1e16 per second is assumed, and could be off by two or three powers of ten. Each 0.1 eV of error in the energy is about another, and r²SCAN+rVV10 mostly binds too strongly, so the true rate is probably higher, and may lie outside the range. A reaction may come first.", "150 °C": {"r²SCAN+rVV10": 6, "range_over_the_functionals": [6, 11]}, "300 °C": {"r²SCAN+rVV10": 9, "range_over_the_functionals": [9, 12]}}, "in_r²SCAN+rVV10": {"geometry": {"about": "A bond here is a distance within 0.4 Å of the sum of two covalent radii, or 0.3 Å with H.", "binding": "3 of its Cl are each bonded to 1 W of the surface.", "bonds_to_the_surface": {"adsorbate Cl (which had bonds to 1 Si) to surface W (which had 3 C among its neighbours)": {"ang": [2.74, 2.74, 2.76], "bond_index_ICOBI": [0.21, 0.21, 0.21]}}, "height_of_its_lowest_Cl_over_the_outermost_W_ang": 2.77, "its_most_changed_bonds_free_and_adsorbed_ang": {"Si–Cl": [[2.022, 2.046], [2.022, 2.045], [2.022, 2.043], [2.022, 2.022]]}, "largest_move_in_the_slab_but_for_H_ang": {"W": 0.04}, "shortest_distance_to_its_periodic_images_ang": 7.38}, "parts_of_the_energy_eV": {"straining_the_slab": 0.06, "straining_the_adsorbate": 0.02, "joining_the_two_in_those_shapes": -0.9}, "rVV10's_term_within_the_whole_eV": -0.58, "bader_charges_e": {"net_on_the_adsorbate's_atoms": -0.17, "at_its_closest_bonds_before_and_after": {"adsorbate Cl (which had bonds to 1 Si)": [-0.76, -0.79], "surface W (which had 3 C among its neighbours)": [0.72, 0.8]}}, "dipole_of_the_free_adsorbate_debye": 0.0, "work_function_clean_and_covered_eV": [5.17, 4.12], "d_band_centre_of_the_clean_site_from_the_fermi_level_eV": {"W": 0.42}, "vibrations": {"about": "Harmonic and unscaled. The slab is fixed but for atoms bonded to the adsorbate (unless 6.5 or more times as heavy as their partner), so some modes are partly the slab's. The zero-point change is with all of it fixed. The adsorbed list has only modes with over 12% of their kinetic energy on the adsorbate. Modes against the surface are rough, and those under 100 cm⁻¹ aren't listed.", "free_per_cm": [614, 611, 611, 416, 218, 218, 218, 145, 145], "adsorbed_per_cm": [598, 561, 559, 373, 200, 200, 194, 189, 170, 170, 159, 159, 143, 143], "change_of_zero_point_energy_on_adsorption_eV": 0.01}, "structure": {"about": "In Å, from the slab's nearest atom, with z along the outward normal.", "cell_ang": [[10.071, 0.0, 0.0], [-5.035, 8.721, 0.0], [0.0, 0.0, 29.0]], "adsorbate": ["Si 0.85 -1.46 3.44", "Cl 0.85 -1.46 5.46", "Cl -0.12 0.20 2.73", "Cl 2.77 -1.47 2.73", "Cl -0.12 -3.13 2.75"], "nearest_atoms_of_the_slab": ["W 0.00 0.00 0.00", "W 2.54 -1.47 0.00", "W 0.00 -2.93 0.00", "W -2.52 1.45 -0.05", "W 5.06 -2.92 -0.05", "W 0.00 2.91 -0.05", "W 5.05 -0.01 -0.05", "W -2.52 -4.38 -0.05", "W 0.00 -5.84 -0.05", "W -2.52 -1.47 -0.05"]}}, "as_the_other_functionals_relaxed_it": {"rev-vdW-DF2": {"lattice_longer_by_percent": 0.3, "bond_from_its_Cl_to_W_ang": 2.68}, "vdW-DF2": {"lattice_longer_by_percent": 2.4, "binding": "No atom of it is within bonding distance of the surface, and it has no ordinary hydrogen bond.", "distance_from_its_Cl_to_W_ang": 3.69}}, "orbital_levels_from_the_vacuum_eV": {"about": "An empty level within 1.2 eV of the vacuum is left out.", "r²SCAN+rVV10": {"free_adsorbate": {"highest_filled": -8.47, "lowest_empty": -1.39}}}, "runs_below": "They are those on the slab with its adsorbate, and any that ran out of memory. The references' had like inputs, and are left out with their warnings. The first steps were stopped after six on purpose, which the DFT code can call a failure.", "run_times": ["relaxations with a learned potential, and not DFT (89 atoms): 19 s on one shared H100.", "search for poses with the learned potential PET-MAD-S 1.6.0 and D3 (89 atoms): 794 s on 16 vCPUs (Intel Xeon).", "r²SCAN+rVV10 first steps from several poses in the DFT code, 4 runs (89 atoms): 266 to 494 s each on 8 vCPUs (AMD EPYC).", "r²SCAN+rVV10 relaxation, 5 runs (89 atoms): 104 to 188 s each on 8 vCPUs (AMD EPYC, Intel Xeon).", "r²SCAN+rVV10 forces at displaced structures, for vibrations, in the DFT code (89 atoms): 1,975 s on 8 vCPUs (AMD EPYC).", "r²SCAN+rVV10 single point, 3 runs (89 atoms): 839 to 1,310 s each on 8 vCPUs (Intel Xeon).", "rev-vdW-DF2 relaxation, 2 runs (89 atoms): 99 to 258 s each on 8 vCPUs (AMD EPYC, Intel Xeon).", "rev-vdW-DF2 single point, 2 runs (89 atoms): 84 to 360 s each on 8 vCPUs (AMD EPYC, Intel Xeon).", "vdW-DF2 relaxation, 2 runs (89 atoms): 247 to 324 s each on 8 vCPUs (AMD EPYC).", "vdW-DF2 single point, 2 runs (89 atoms): 234 s each on 8 vCPUs (Intel Xeon)."]}